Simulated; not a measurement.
{"formula": "Y2Sc2Rh", "space_group": "C2/c", "property": "magnetic ground state among collinear orders", "method": {"name": "r²SCAN", "program": "dft", "known_error": "On metals with no moment on V to Ni or in an f shell in our tests, it told rightly whether a magnet has a net moment or is an antiferromagnet in 4 of 7, gave moments to 7 of 18 that have no magnetic order, and made weak magnets' moments several times too large. Its competing phases and elements may have used any of our builds. Put on one zero, their energies agreed within 0.13 meV per atom in nine of ten, but about one magnetic run in fifty ended in another state."}, "notes": ["The moments are spins alone, and a site's is that within a sphere whose radius is about 0.4 of its atom's shortest bond.", "The polarisation is averaged over about 0.1 eV."], "caution": "Some of these results are doubtful; see the notes after them.", "values": {"magnetic_order": "ferromagnetic", "kind_of_order_is_decided_in_this_method": true, "net_moment_μB_per_formula_unit": 0.97, "magnetisation_T": 0.088, "site_moments_μB": {"Y": 0.12, "Sc": 0.07}, "spin_polarisation_at_fermi_level_percent": 0, "list_of_orders": [{"order": "parallel spins", "energy_meV_per_magnetic_atom": 0}, {"order": "no moments", "energy_meV_per_magnetic_atom": 7.3}]}, "structure": {"cell": {"a": 11.917, "b": 6.83, "c": 6.603, "beta": 107.52}, "sites": [["Y", "8f", 0.1463, 0.1004, 0.0874], ["Sc", "8f", 0.1157, 0.3886, 0.4824], ["Rh", "4e", 0, 0.6793, 0.25]], "relaxed_in": "r²SCAN", "starting_structure": "a calculated one from the Alexandria database"}, "ground_state": {"method": "r²SCAN", "program": "dft", "energy_above_hull_meV_per_atom": 79}, "notes_on_the_results": {"notes": ["By their coarse meshes of k-points, the list's energies can be several meV off.", "DFT often gives a metal weak moments that the real one lacks, so this one's may not be real.", "This is the lowest state found from seven collinear starts. The list's distances and energies, per Y or Sc atom, are from rougher runs with fewer k-points, on the structure relaxed from parallel spins. With the two compared states relaxed and with the full k-points, the best other state lies 6.4 meV per Y or Sc atom higher."]}}